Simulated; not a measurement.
{"formula": "Li2Tl2IrO6", "space_group": "C2/m", "property": "electric field gradients and quadrupole couplings", "method": {"name": "r²SCAN", "program": "dft", "known_error": "These runs use the DFT code's usual PAW data, as the ground state did."}, "notes": ["The gradients are for atoms at rest. Vzz is the tensor's principal value of largest size. A coupling is the size of eQVzz/h, for the isotope's tabulated quadrupole moment Q (Stone, IAEA, INDC(NDS)-0833, 2021). A site's number counts its element's sites in the structure's order.", "Spin–orbit coupling is left out, which can move the gradients at and beside Tl and Ir. In our tests it moved some heavy elements' by next to nothing, and Bi's in Bi₂Se₃ by over half.", "We haven't compared a gradient at Tl with measurement, so the known error doesn't cover it.", "The gradients are those of the magnetic state, whose order, uneven filling of the orbitals or slight distortion can give a site a gradient or an asymmetry that the structure's symmetry forbids. Where it makes a site's atoms differ, the largest is given. An NQR line leaves out the hyperfine field of that order, which would split it.", "The gradient at Ir depends on how its open d shell is filled, which spin–orbit coupling, left out here, can change. In our tests on four salts of Fe with nearly degenerate d orbitals, the splittings were mostly 1.6 to 3 times too large.", "The remaining notes are on the crystal's structure and ground state.", "Without a U, r²SCAN can turn an insulating oxide or halide with moments into a metal.", "The magnetic orders were compared without spin–orbit coupling, which is strong on Ir, and can change which is lowest.", "r²SCAN can give a metal moments that are too large, or that the real one lacks, and can choose the wrong order."], "caution": "Some of these results are doubtful; see the notes after them.", "values": {"sites": {"Li": {"Vzz_1e21_V_per_m2": -0.22, "asymmetry": 0.63, "isotope": "7Li", "quadrupole_coupling_size_MHz": 0.214, "highest_NQR_line_MHz": 0.114}, "Tl": {"Vzz_1e21_V_per_m2": 19.9, "asymmetry": 0.04}, "Ir": {"Vzz_1e21_V_per_m2": 11.2, "asymmetry": 0.5, "Vzz_axis": "at 74° to its shortest bond (to O)", "isotope": "191Ir", "quadrupole_coupling_size_MHz": 221, "highest_NQR_line_MHz": 115}, "O1": {"Vzz_1e21_V_per_m2": 4.38, "asymmetry": 0.25, "isotope": "17O", "quadrupole_coupling_size_MHz": 2.71, "highest_NQR_line_MHz": 0.803}, "O2": {"Vzz_1e21_V_per_m2": 5.19, "asymmetry": 0.69, "isotope": "17O", "quadrupole_coupling_size_MHz": 3.21, "highest_NQR_line_MHz": 0.895}}}, "structure": {"cell": {"a": 5.807, "b": 10.039, "c": 5.071, "beta": 104.67}, "sites": [["Li", "4g", 0, 0.1241, 0], ["Tl", "4h", 0, 0.3363, 0.5], ["Ir", "2c", 0, 0, 0.5], ["O", "4i", 0.2271, 0, 0.2725], ["O", "8j", 0.1856, 0.1445, 0.7187]], "relaxed_in": "r²SCAN", "starting_structure": "a calculated one from the Alexandria database"}, "ground_state": {"method": "r²SCAN", "program": "dft", "energy_above_hull_meV_per_atom": 66, "magnetic_order": "ferromagnetic", "kind_of_order_is_decided_in_this_method": false}, "notes_on_the_results": {"notes": ["At Ir, a coarser mesh of k-points changes the gradient by 14%.", "By Löwdin's projections in the DFT code, Ir's d orbitals hold 6.88 electrons, and dxy + dx²−y² − (dxz + dyz)/2 − dz² is +0.01, with z along the axis of Vzz. These counts move charge from anions to cations, so they compare only between sites with like neighbours, and to about 0.03 electron. A positive imbalance makes Vzz more positive, but uneven p orbitals, which aren't counted, often outweigh it.", "The gradient at Ir is less sure than the known error says.", "At Li, Tl, O1 and O2, a coarser mesh of k-points may change the gradient by up to a quarter, or by 0.04 × 10²¹ V/m² where it is small.", "The remaining notes are on the crystal's structure and ground state.", "The magnetic order is undecided, since the lowest states are too close to rank with confidence.", "The ground state's Fermi level lies about 0.3 eV below a gap of about 0.3 eV, with 1 hole between them for every 11 atoms."]}, "run_times": {"this_property": ["r²SCAN single point with electric field gradients (11 atoms, 1,452 k-points, spin-polarised): 41 s on 16 vCPUs (Intel Xeon).", "r²SCAN single point with electric field gradients on a coarser k-mesh as a check (11 atoms, 600 k-points, spin-polarised): 2.8 min on 4 vCPUs (Intel Xeon).", "r²SCAN single point (11 atoms, 600 k-points, spin-polarised): 70 s on 16 vCPUs (Intel Xeon).", "Together these used 41 vCPU-minutes."]}}